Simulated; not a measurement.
{"formula": "Ca6Pt5Au", "space_group": "Immm", "property": "relaxed structure and formation energy", "method": {"name": "r²SCAN", "program": "our DFT code", "known_error": "On alloys and other crystals with few anions or none in our tests, it missed measured formation enthalpies by 0.05 eV per atom and volumes by 1.5% on average. Its competing phases and elements may have used any of our builds. Put on one zero, their energies agreed within 0.13 meV per atom in nine of ten, but about one magnetic run in fifty ended in another state."}, "notes": ["A learned potential took the relaxation's first steps, and DFT finished it. No distortion of lower symmetry was looked for, except any that an order of spins or orbitals brings, so the crystal may be unstable against one.", "The values with spin–orbit coupling rest on a further run, with no atom moved. All the others leave it out. In our tests on six compounds, our DFT code and VASP differed by 0.01 eV per atom on average in the coupling's effect on the formation energy.", "The hull is built from a list of measured and predicted phases of these elements, in the same method. Most of those were relaxed by a learned potential and then loosely by DFT, which in a few left the potential's cell as it was.", "In our tests the cohesive energies of 22 transition metals missed by 0.4 eV per atom on average, and a compound carries its elements' errors in proportion.", "The states at the Fermi level are averaged over about 0.1 eV.", "A label such as Ca1 counts that element's sites, in the structure's order.", "The formation energy is relative to fcc Ca, fcc Pt and fcc Au.", "Our list of phases has no other structure of this formula, so none was compared."], "values": {"formation_energy_eV_per_atom": -0.927, "energy_above_hull_meV_per_atom": 31, "cohesive_energy_eV_per_atom": 4.62, "band_gap_eV": 0.0, "states_at_fermi_level_per_eV_per_atom": 0.15, "unenhanced_sommerfeld_coefficient_mJ_per_K2_per_mol_of_atoms": 0.36, "density_g_per_cm3": 9.2, "volume_Å3_per_atom": 21.24, "magnetic_order": "none", "formation_energy_with_spin_orbit_eV_per_atom": -0.867, "band_gap_with_spin_orbit_eV": 0.0, "states_at_fermi_level_with_spin_orbit_per_eV_per_atom": 0.17, "dimensions_of_bonding": 3, "is_polar": false, "nearest_neighbours_Å": {"Ca–Pt": 2.99, "Ca–Au": 3.05}, "neighbours": {"Ca1": "6 Pt (4 at 2.99 and 2 at 3.01 Å), 2 Au at 3.05 Å and 6 Ca (1 at 3.39, 4 at 3.52 and 1 at 3.59 Å)", "Ca2": "7 Pt at 3.00 to 3.05 Å, 1 Au at 3.08 Å and 6 Ca at 3.42 to 3.54 Å", "Pt1": "8 Ca (4 at 2.99 and 4 at 3.05 Å), 4 Pt at 3.48 Å and 2 Au at 3.49 Å", "Pt2": "8 Ca (2 at 2.99, 2 at 3.00 and 4 at 3.01 Å) and 6 Pt (2 at 3.48, 2 at 3.49 and 2 at 3.53 Å)", "Pt3": "8 Ca (4 at 3.01 and 4 at 3.04 Å), 2 Au at 3.45 Å and 4 Pt (2 at 3.49 and 2 at 3.53 Å)", "Au": "8 Ca (4 at 3.05 and 4 at 3.08 Å) and 6 Pt (4 at 3.45 and 2 at 3.49 Å)"}, "lowest_mixture_of_other_formulas": [{"formula": "CaPt", "space_group": "P6_3/mmc", "share_of_atoms": 0.667, "formation_energy_eV_per_atom": -0.971, "structure_is_by_analogy": true}, {"formula": "Ca2PtAu", "space_group": "P2_1/m", "share_of_atoms": 0.333, "formation_energy_eV_per_atom": -0.933, "structure_is_from": "Alexandria"}], "energy_above_that_mixture_meV_per_atom": 31}, "structure": {"cell": {"a": 4.932, "b": 6.984, "c": 14.799}, "sites": [["Ca", "4g", 0, 0.2428, 0], ["Ca", "8l", 0, 0.2536, 0.33], ["Pt", "2b", 0, 0.5, 0.5], ["Pt", "4i", 0, 0, 0.1663], ["Pt", "4j", 0.5, 0, 0.3366], ["Au", "2c", 0.5, 0.5, 0]], "relaxed_in": "r²SCAN", "before_relaxation": {"source": "a calculated one from the Alexandria database", "space_group": "Immm", "cell": {"a": 4.965, "b": 7.045, "c": 14.912}, "sites": [["Ca", "4g", 0, 0.2426, 0], ["Ca", "8l", 0, 0.2537, 0.3299], ["Pt", "2b", 0, 0.5, 0.5], ["Pt", "4i", 0, 0, 0.1664], ["Pt", "4j", 0.5, 0, 0.3366], ["Au", "2c", 0.5, 0.5, 0]]}}, "notes_on_the_results": {"notes": ["The relaxed crystal is itself among the listed phases, one from Alexandria.", "No lower state came from starting with parallel spins."]}, "run_times": {"relaxation_and_ground_state": ["The learned potential PET-MAD, first guess at the structure, which DFT may not use (12 atoms): 11 s on 4 vCPUs (AMD EPYC).", "Our DFT code, r²SCAN single point, 4 runs (12 atoms): from 13 s (135 k-points, light settings) to 19 s (135 k-points, spin-polarised, light settings) on 4 vCPUs (AMD EPYC), summing to 70 s.", "Our DFT code, r²SCAN single point (12 atoms, 360 k-points): 11 s on 16 vCPUs (AMD EPYC).", "Our DFT code, r²SCAN relaxation, 2 runs (12 atoms, 4 steps): 8 s (144 k-points) and 20 s (360 k-points) on 16 vCPUs (AMD EPYC).", "Our DFT code, r²SCAN single point with band energies (12 atoms, 200 k-points, bands at 162 k-points): 22 s on 16 vCPUs (AMD EPYC).", "Our DFT code, r²SCAN single point with density of states (12 atoms, 72 k-points, 576-point k-mesh for the density of states): 13 s on 16 vCPUs (AMD EPYC).", "Our DFT code, r²SCAN+SOC single point with density of states (12 atoms, 72 k-points, 576-point k-mesh for the density of states): 45 s on 16 vCPUs (AMD EPYC).", "Together these used 37 vCPU-minutes."]}}